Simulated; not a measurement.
{"film": "Ir", "face": "Ir(111)", "precursor": "Ir(MeCp)(chd)", "co_reactants": ["NH3"], "abbreviations": {"MeCpH": "1-methylcyclopentadiene, C6H8", "MeCp": "methylcyclopentadienyl, C6H7", "chd": "1,3-cyclohexadiene, C6H8", "C6H6": "benzene, C6H6"}, "about": "A calculated cycle of thermal atomic layer deposition (ALD), in growth on one face of the film itself, so it says nothing of nucleation on another material. Its values are calculated, and use a measurement only where they say so. The precursor and the process may never have been tried, and volatility wasn't calculated. * marks an adsorbed species, (g) a gas and (s) a solid. Formulas show which atoms are joined, and no multiple bonds.", "caveat": "In rev-vdW-DF2's tests of this slab with Cl, CO and an adatom, a finer k-mesh than the energies' moved an energy of adsorption by up to 0.02 eV (1.0%), a wider cell (where the site was the same) by 0.05 eV (2.3%), and more held layers by 0.06 eV (2.9%), where the percentages are of those energies' mean size.", "series": ["Thermal ALD on Ir(111) with NH3, in which the metal's precursor changes", "Thermal ALD on Ir(111) from Ir(MeCp)(chd), in which the co-reactant changes", "Thermal ALD from Ir(MeCp)(chd) and NH3, in which the film or its face changes"], "conditions": "Ir(MeCp)(chd) at 10 Pa for 2 s, then NH3 at 100 Pa for 10 s, each followed by 5 s in vacuum.", "method": {"slab": "The slab was cut from the crystal at rev-vdW-DF2's lattice (a = 3.859 Å), and is 11.1 Å thick, with its lowest 67% of atoms held.", "dft": "Plane-wave PAW DFT in our DFT code. Each adsorbed fragment and each step was calculated alone on a slab about 11 to 14 Å wide. Learned potentials proposed poses and paths, and rev-vdW-DF2 gave the structures and the adsorbates' harmonic vibrations. r²SCAN+rVV10, optB88-vdW and RPBE are single points on those. optB88-vdW is close kin to rev-vdW-DF2, so their agreement shows little. RPBE has no dispersion, and can leave a molecule unbound on those structures, which acts as a false barrier to its landing, so its kinetics means little for bulky precursors.", "network": "The steps were listed by rule: the loss of each ligand, the scissions of small fragments, chosen transfers of H and of ligands, and the ways to volatile products. A step outside that list may be faster. A metal complex or silane that any of our cycles doses is taken only in the pose in which it lands, even where a step makes it on the face. Some have a form that is lower by 0.2 to about 2 eV, so such a step can be far too slow. A larger ligand breaks down only by the one or two routes that a rough search with the learned potential PET-MAD found easiest, and takes H in one order. That choice matters: for one Ru precursor, adding other cycles' carbon fragments cut the growth 7 to 600 times, and the precursor's own deposition thousands of times.", "rates": "Harmonic transition-state theory, on the adsorbates' own modes less a saddle's lowest, with those under 50 cm⁻¹ raised to that, and ideal gases with their full entropy. There's no tunnelling, and equivalent paths count once. Diffusion and a molecule's landing in its adsorbed state are assumed to have no barrier. An atom joins or leaves a solid, with no barrier, as a bare adatom. On a flat face a lone one usually lies well above the solid, so the last ligand may leave more easily at a real step or island. A metal atom can also do so with one of the face's O, as at a kink, and in a further run with one halogen. Either can give etching, which may or may not be real. Where DFT's layers of a compound film's own elements, or of Al or Zn, gather into islands, atoms also pass straight between those and the solids, which can speed etching as well as growth, though a step's values are a lone adatom's. Other atoms first have to leave theirs.", "simulation": "Our own mean-field rate equations, with 15 sites a nm² and nothing fitted to measurements, ran from the clean face for up to 100 cycles. Residues can go on building up for thousands, so even a growth that isn't marked as still changing may later fall, or stop. By-products never return, one with a metal, Si or B but no C or H leaves no faster than its vapour pressure in that functional allows (where it isn't also a reactant, and the calculated solids and 100 Pa of O2 can make it up; RPBE's is often many powers of ten above the others', and can give false etching), and the face keeps its structure. In a cycle, residues stay on top and block the face, and a solid that their chemical potentials favour is only noted. The precursor was also run by itself, on the steps that all its cycles on this face share, and once more with its metal's carbides, nitrides, oxides and phosphides free to grow and one atomic layer of the film within reach. Any carbon of its own can also become graphite, with no barrier, in a third such run, and in no other. In those three its own O, and its N except on a nitride, are crowded as its other fragments are. No other solid has a surface of its own, so the model can miss the growth of an oxide that ends a real window. The cycles ended sooner only where they repeated exactly, or were very slow to integrate. Any others are marked as still changing if their deposit varied by over 5% plus 0.005 atoms a nm² in the last 30, unless they swing. A swing's mean can depend on the time steps. Bare foreign adatoms that are under 1e-20 a site name no solid, unless the face also holds islands of them, or bare carbon chains.", "crowding": "A fragment's binding weakens as in DFT's layers of it, or of one with the same two or more atoms other than H, and steeply beyond the densest, which a small cell can make too sharp for a large ligand. Any other, and NH3, is raised by the layer's spreading pressure times its van der Waals footprint, and if it's volatile by at most its binding. Any attraction in DFT's layers is left out, unless single atoms gather into islands. A gas with a calculated vapour pressure counts as volatile above 1e-4 Pa, a sharp switch that can itself start or stop the growth. Only this cycle's own layers lend their curves, so another cycle on this face may crowd the same fragment differently. A molecule that may lie on top of the layer takes almost no room, so one that evaporates slowly can pile up past a layer. A metal complex's saddle is raised as its reactants are, and any other by the mean of its two sides. There are no hydrogen bonds between unlike species, so NH3 and H2O are hindered too much. In 5678 of our rev-vdW-DF2 calculations of a fragment or a saddle in a layer of another, made after this rule was chosen, the mean rise was 0.52 eV, and 0.80 eV by this rule, whose mean error was 0.50 eV (77% of the rises' mean size). 40% of those layers were of O, CO, Cl or F, and 75% on pure metals. A full layer can jam, since a step's products need their whole size in it, which can give a false lack of growth. Growth can be very sensitive to those sizes: making one residue 7% smaller cut one cycle's a hundredfold, and giving fragments that differ only in H their own sizes, in place of one, moved some onsets by over 200 K, in several functionals alike. The model also assumes that H crowds only H, that bare metal atoms crowd only each other, that a co-reactant's own O, N, halogen, Si, B, Al or Zn species crowd only each other (but for O beside a halide or oxide precursor), and that all the rest crowd each other. In DFT's layers those groups do crowd each other. The assumption stands in for a real layer's defects and for reactions on top of it, so the groups' amounts can add up to more than a real face holds. One further run has a single group. Where a layer was calculated in two cells, and its lone fragment binds more strongly in the wider one than in the narrower, that gain counts as part of the crowding here, also for the fragments that take its curve, and so isn't in the printed steps."}, "checks_against_measurements": ["This model missed our pass mark against published processes (70% of each outcome right, and temperatures within 50 K, better than guessing their median and 75% in order). So did an earlier version, whose cases guided its changes. It ran at its own doses, on flat faces, and is fitted to no case, but wasn't built blind to any. Growth counted, self-limited or not, at any temperature that the paper tried, unless one foreign solid stayed favoured. The figures are rev-vdW-DF2's. Its new cases are too few for a pass. Of 6 processes that grew the metal, it grew it in 3, but all of those are just old cases with one more dose. In 6 that grew an oxide or a nitride, it grew no metal, but nothing else either. For 7 precursors, its temperatures of decomposition were a mean 219 K from the published ones (42% of the absolute temperature; +162 K with its sign), or 120 K (23%; +40 K) if their carbon can become graphite, against 85 K for guessing their median. Many of the published ones are only upper bounds, and one is disputed. On the old cases, which are no test of the changes, it grew the metal in 19 of the 24 that did (RPBE in 4, and rev-vdW-DF2 in 2 if every adsorbate crowds every other), and wrongly in 3 of the 11 that didn't. It was off by 78 K (16%; +58 K) in 18 lowest reported temperatures of growth, against 47 K for guessing, and by 267 K (50%; +255 K) in 8 of decomposition, or 126 K (24%; +37 K) with graphite, against 86 K. Temperatures outside 50 to 650 °C count as those ends, and without graphite 9 of the 15 precursors didn't decompose below 650 °C. Most of the processes that grew the metal burn the ligands of Ru, Rh or Ir, and none confirms the model's growth from a chloride, or of a silicide or an aluminide.", "Against the tabulated enthalpies of 26 whole reactions of 12 precursors (halides, carbonyls and RuO₄), for each molecule of precursor, the mean absolute error was 1.57 eV (47% of the mean size) in rev-vdW-DF2, 1.59 (47%) in r²SCAN+rVV10, 1.94 (57%) in optB88-vdW and 1.76 (52%) in RPBE. Every one was too far uphill in every method, so the methods' spread doesn't show this error. VASP repeated three of them in all but RPBE, and was a further 0.05 to 0.36 eV uphill (2% to 13% of the error). In rev-vdW-DF2, 93 differences between them of over 0.3 eV (5.1 on average) were 15% off, and 95% had the right sign. So rev-vdW-DF2 missed our pass mark (0.5 eV and 15%). For 3 that burn two precursors' ligands, the mean absolute error was 5.53 eV (8.9% of the mean size) in rev-vdW-DF2, 4.46 (7.1%) in r²SCAN+rVV10, 5.67 (9.1%) in optB88-vdW and 4.88 (7.8%) in RPBE. So rev-vdW-DF2 missed our pass mark (the same).", "Against 15 barriers of small molecules on Ru, Rh, Ir and NiAl, derived from measurements (three are those of functionals that match molecular beams, one of them RPBE), the mean absolute error was 0.41 eV (46% of the mean size) in rev-vdW-DF2, 0.50 (55%) in r²SCAN+rVV10, 0.35 (39%) in optB88-vdW and 0.16 (18%) in RPBE. On average rev-vdW-DF2 put the 7 from the gas 0.56 eV (77%) too low, the 5 splittings on the surface 0.29 eV (31%) too low and the 3 recombinations 0.28 eV (22%) too high. In rev-vdW-DF2, 29 differences between them of over 0.2 eV (0.87 on average) were 58% off, and 86% had the right sign. So rev-vdW-DF2 missed our pass mark (0.2 eV and 25%, with differences under 50% off and 85% right in sign). RPBE met it. Trends between faces are barely tested. No measured case had a halogen, a precursor or a large ligand, or was on Mo or a silicide.", "Against 9 binding energies of H, O and small molecules on Ru, Rh and Ir, derived from measurements, the mean absolute error was 0.33 eV (29% of the mean size) in rev-vdW-DF2, 0.49 (43%) in r²SCAN+rVV10, 0.33 (29%) in optB88-vdW and 0.29 (25%) in RPBE. In rev-vdW-DF2, all of them were too strong. RPBE's error is mostly that of NH₃ and two alkanes, which it binds too weakly or not at all. In rev-vdW-DF2, 7 differences between them of over 0.2 eV (0.61 on average) were 25% off, and 100% had the right sign. So rev-vdW-DF2 missed our pass mark (0.2 eV and 25%, with differences under 50% off and 85% right in sign). Trends between faces are barely tested. No measured case had a halogen, a precursor or a large ligand, or was on Mo or a compound."], "this_network": {"fragments": 75, "steps": {"with a saddle": 96, "with an estimated top": 4}, "layers": 13}, "how_steps_are_given": "Each functional's list is the reaction energy and the barrier (electronic, in eV), and log10 of the rate constant per second at 200, 300 and 400 °C. All are for the bare face, and count from reactants that lie apart, so crowding changes them. A rate is the constant times each reactant's coverage, and a landing's is for one site at its dose's pressure. The bonds and the prefactor are rev-vdW-DF2's, and the prefactor goes with the electronic barrier at 300 °C. The lists of fastest steps rank only scissions, chosen transfers and desorption, and not additions or most other reverse steps, which may be faster.", "cycle": {"simulation": "rev-vdW-DF2's at 400 °C", "outcome": "self-limited growth", "its last cycle's balance for each Ir atom, to two figures, without traces but with side reactions, which an endless supply of gas can make huge": "Ir(MeCp)(chd)(g) + 19 NH3(g) → Ir(s) + 0.34 C6H6(g) + 10 HCN(g) + 29 H2(g) + 4.3 N2(g)", "route": "One closed route along that cycle's net flows, for one unit of Ir. Others run beside it, so its net reaction needn't be the balance.", "net": {"reaction": "Ir(MeCp)(chd)(g) + 12 NH3(g) → Ir(s) + 12 HCN(g) + 39/2 H2(g)", "electronic energy, and free energy at 200, 300 and 400 °C with each gas at 1 bar, in eV": {"rev-vdW-DF2": [24.95, 8.49, 6.0, 3.45], "r²SCAN+rVV10": [27.83, 11.37, 8.87, 6.33], "optB88-vdW": [23.58, 7.11, 4.62, 2.08], "RPBE": [23.39, 6.92, 4.43, 1.89]}, "agreement": "The functionals agree on the sign at 300 °C, where they differ by up to 4.44 eV, or 74% of its mean size.", "by_other_methods": {"about": "Enthalpy at 298 K, partly from measurement. The gases and the solid's free atoms are in each method, in Gaussians, with rev-vdW-DF2's vibrations. The atoms condense by their elements' measured enthalpies of sublimation (CRC Handbook, 2000), and a compound forms from its elements in rev-vdW-DF2. It has no spin–orbit coupling, whose lowering of a heavy atom would put deposition further downhill. No rate or simulation uses it. Against the tabulated enthalpies of 12 reductions of gaseous halides and oxides by H₂, the mean absolute error was 0.46 eV (20% of the mean size) in ωB97M-V, 0.55 (23%) in ωB97M(2) and 0.35 (15%) in CCSD(T). So ωB97M-V missed our pass mark (0.5 eV and 15%). On the 26 reactions by which the slabs' methods were checked, the mean absolute error was 0.72 eV (21% of the mean size) in ωB97M-V, 0.85 (25%) in ωB97M(2) and 0.32 (9.4%) in CCSD(T). On the 3 that burn ligands, the mean absolute error was 1.68 eV (2.7% of the mean size) in ωB97M-V, 1.68 (2.7%) in ωB97M(2) and 0.32 (2.1%) in CCSD(T) (on the 1 that gave a value). No scored case had Rh or Ir.", "enthalpy_at_25_°C_eV": {"CCSD(T)": 19.96, "ωB97M-V": 21.46, "ωB97M(2)": 21.21}}}, "doses": [{"dose": "Ir(MeCp)(chd)", "sum": "Ir(MeCp)(chd)(g) → Ir(s) + 2 CCHCHCHC* + 9/2 H2(g) + 2 C*", "steps": [{"step": "Ir(MeCp)(chd)(g) → Ir(MeCp)(chd)*", "rev-vdW-DF2": [-1.18, 0.0, 3.6, 3.6, 3.6], "r²SCAN+rVV10": [-1.57, 0.0, 3.6, 3.6, 3.6], "optB88-vdW": [-1.26, 0.0, 3.6, 3.6, 3.6], "RPBE": [0.53, 0.53, -7.6, -6.5, -5.7]}, {"step": "Ir(MeCp)(chd)* → Ir(chd)* + (MeCp)*", "note": "Its top isn't a converged saddle, but is held where a learned potential's was.", "rev-vdW-DF2": [-2.94, 0.32, 9.7, 10.1, 10.4], "r²SCAN+rVV10": [-3.18, 0.25, 10.5, 10.8, 11.0], "optB88-vdW": [-2.81, 0.43, 8.5, 9.1, 9.6], "RPBE": [-2.25, 1.01, 2.3, 4.0, 5.2], "log10_prefactor": 12.9}, {"step": "Ir(chd)* → Ir(cyclo[CH2CHCHCHCHCH])* + H*", "rev-vdW-DF2": [-0.08, 0.57, 8.1, 8.8, 9.4], "r²SCAN+rVV10": [-0.14, 0.59, 7.8, 8.7, 9.2], "optB88-vdW": [-0.04, 0.58, 8.0, 8.8, 9.3], "RPBE": [0.04, 0.87, 4.9, 6.2, 7.2], "bonds_at_the_saddle": "C–H 1.53 Å", "log10_prefactor": 13.9}, {"step": "Ir(cyclo[CH2CHCHCHCHCH])* → Ir* + cyclo[CH2CHCHCHCHCH]*", "rev-vdW-DF2": [0.1, 0.68, 4.5, 5.6, 6.4], "r²SCAN+rVV10": [0.0, 0.62, 5.2, 6.2, 6.9], "optB88-vdW": [0.19, 0.78, 3.5, 4.8, 5.7], "RPBE": [0.91, 1.55, -4.7, -2.0, -0.1], "bonds_at_the_saddle": "Ir–C 2.31 Å", "log10_prefactor": 11.6}, {"step": "cyclo[CH2CHCHCHCHCH]* → C6H6* + H*", "rev-vdW-DF2": [-0.47, 0.44, 9.3, 9.9, 10.4], "r²SCAN+rVV10": [-0.54, 0.41, 9.6, 10.2, 10.6], "optB88-vdW": [-0.41, 0.54, 8.2, 9.0, 9.6], "RPBE": [-0.35, 0.55, 8.1, 9.0, 9.6], "bonds_at_the_saddle": "C–H 1.50 Å", "log10_prefactor": 13.8}, {"step": "(MeCp)* → cyclo[C(CH2)CHCHCHCH]* + H*", "rev-vdW-DF2": [-0.49, 0.51, 9.1, 9.9, 10.4], "r²SCAN+rVV10": [-0.62, 0.43, 9.9, 10.5, 11.0], "optB88-vdW": [-0.43, 0.61, 8.0, 9.0, 9.6], "RPBE": [-0.32, 0.66, 7.5, 8.5, 9.3], "bonds_at_the_saddle": "C–H 1.38 Å", "log10_prefactor": 14.3}, {"step": "cyclo[C(CH2)CHCHCHCH]* → cyclo[C(CH)CHCHCHCH]* + H*", "rev-vdW-DF2": [0.59, 1.1, 2.6, 4.4, 5.7], "r²SCAN+rVV10": [0.54, 1.11, 2.6, 4.4, 5.7], "optB88-vdW": [0.68, 1.21, 1.4, 3.4, 4.9], "RPBE": [0.67, 1.19, 1.7, 3.7, 5.1], "bonds_at_the_saddle": "C–H 1.51 Å", "log10_prefactor": 14.1}, {"step": "C6H6* → cyclo[CCHCHCHCHCH]* + H*", "rev-vdW-DF2": [0.56, 1.2, 2.2, 4.2, 5.7], "r²SCAN+rVV10": [0.47, 1.16, 2.6, 4.5, 5.9], "optB88-vdW": [0.62, 1.29, 1.2, 3.4, 4.9], "RPBE": [0.6, 1.26, 1.6, 3.7, 5.2], "bonds_at_the_saddle": "C–H 1.58 Å", "log10_prefactor": 14.7}, {"step": "cyclo[C(CH)CHCHCHCH]* → cyclo[C(C)CHCHCHCH]* + H*", "rev-vdW-DF2": [0.02, 0.63, 7.7, 8.7, 9.4], "r²SCAN+rVV10": [-0.04, 0.61, 8.0, 8.9, 9.6], "optB88-vdW": [0.08, 0.71, 6.9, 8.0, 8.8], "RPBE": [0.07, 0.69, 7.1, 8.2, 9.0], "bonds_at_the_saddle": "C–H 1.49 Å", "log10_prefactor": 14.3}, {"step": "cyclo[CCHCHCHCHCH]* → cyclo[CCCHCHCHCH]* + H*", "rev-vdW-DF2": [0.26, 1.01, 3.8, 5.6, 6.9], "r²SCAN+rVV10": [0.37, 1.17, 2.1, 4.2, 5.7], "optB88-vdW": [0.09, 0.84, 5.6, 7.1, 8.1], "RPBE": [-0.25, 0.51, 9.1, 10.0, 10.7], "bonds_at_the_saddle": "C–H 1.23 Å", "log10_prefactor": 14.5}, {"step": "cyclo[CCCHCHCHCH]* → CCHCHCHCHC*", "rev-vdW-DF2": [-0.6, 1.0, 3.3, 5.1, 6.3], "r²SCAN+rVV10": [-0.85, 1.04, 2.9, 4.7, 6.0], "optB88-vdW": [-0.36, 1.08, 2.5, 4.4, 5.7], "RPBE": [-0.09, 1.03, 3.0, 4.8, 6.1], "bonds_at_the_saddle": "C–C 1.85 Å", "log10_prefactor": 13.9}, {"step": "cyclo[C(C)CHCHCHCH]* → cyclo[C(C)CCHCHCH]* + H*", "rev-vdW-DF2": [0.34, 0.98, 4.6, 6.3, 7.4], "r²SCAN+rVV10": [0.34, 1.02, 4.2, 5.9, 7.1], "optB88-vdW": [0.28, 0.96, 4.9, 6.5, 7.6], "RPBE": [0.17, 0.84, 6.1, 7.5, 8.5], "bonds_at_the_saddle": "C–H 1.47 Å", "log10_prefactor": 14.9}, {"step": "cyclo[C(C)CCHCHCH]* → CCHCHCHCC*", "rev-vdW-DF2": [-0.29, 0.95, 4.1, 5.8, 7.0], "r²SCAN+rVV10": [-0.3, 1.03, 3.2, 5.1, 6.4], "optB88-vdW": [-0.37, 0.93, 4.3, 6.0, 7.2], "RPBE": [-0.51, 0.8, 5.7, 7.1, 8.2], "bonds_at_the_saddle": "C–C 1.96 Å", "log10_prefactor": 14.2}, {"step": "CCHCHCHCHC* → CCHCHCHCC* + H*", "rev-vdW-DF2": [0.47, 1.58, -1.3, 1.4, 3.4], "r²SCAN+rVV10": [0.55, 1.74, -3.0, 0.0, 2.2], "optB88-vdW": [0.34, 1.5, -0.5, 2.1, 4.0], "RPBE": [0.12, 1.29, 1.7, 4.0, 5.5], "bonds_at_the_saddle": "C–H 1.41 Å", "log10_prefactor": 15.3}, {"step": "CCHCHCHCC* → CCHCHCHC* + C*", "times": "2", "rev-vdW-DF2": [-0.56, 0.9, 4.0, 5.6, 6.7], "r²SCAN+rVV10": [-0.75, 0.92, 3.8, 5.4, 6.6], "optB88-vdW": [-0.4, 1.0, 3.0, 4.8, 6.0], "RPBE": [-0.23, 1.04, 2.5, 4.4, 5.7], "bonds_at_the_saddle": "C–C 1.92 Å", "log10_prefactor": 13.5}, {"step": "2 H* → H2*", "times": "9/2", "rev-vdW-DF2": [0.96, 1.01, 4.0, 6.0, 7.3], "r²SCAN+rVV10": [1.18, 1.19, 2.2, 4.4, 6.0], "optB88-vdW": [0.88, 0.95, 4.7, 6.5, 7.8], "RPBE": [0.77, 0.93, 4.9, 6.7, 7.9], "bonds_at_the_saddle": "H–H 0.76 Å", "log10_prefactor": 14.9}, {"step": "H2* → H2(g)", "times": "9/2", "rev-vdW-DF2": [0.05, 0.05, 11.1, 11.0, 11.0], "r²SCAN+rVV10": [0.06, 0.06, 11.0, 10.9, 10.9], "optB88-vdW": [0.06, 0.06, 11.0, 10.9, 10.9], "RPBE": [-0.02, 0.0, 11.8, 11.6, 11.5], "log10_prefactor": 11.4}, {"step": "Ir* → Ir(s)", "reaction_energy_eV": {"rev-vdW-DF2": -1.83, "r²SCAN+rVV10": -1.93, "optB88-vdW": -1.73, "RPBE": -1.72}}]}, {"dose": "NH3", "sum": "2 CCHCHCHC* + 12 NH3(g) + 2 C* → 12 HCN(g) + 15 H2(g)", "steps": [{"step": "CCHCHCHC* → CHCHCHC* + C*", "times": "2", "rev-vdW-DF2": [0.59, 1.66, -4.9, -1.9, 0.2], "r²SCAN+rVV10": [0.45, 1.64, -4.8, -1.8, 0.3], "optB88-vdW": [0.71, 1.67, -5.1, -2.1, 0.1], "RPBE": [0.73, 1.72, -5.6, -2.5, -0.3], "bonds_at_the_saddle": "C–C 2.58 Å", "log10_prefactor": 12.6}, {"step": "CHCHCHC* → CCHCHC* + H*", "times": "2", "rev-vdW-DF2": [-0.28, 0.32, 11.0, 11.4, 11.7], "r²SCAN+rVV10": [-0.36, 0.27, 11.6, 11.9, 12.1], "optB88-vdW": [-0.21, 0.43, 9.9, 10.5, 11.0], "RPBE": [-0.22, 0.39, 10.3, 10.8, 11.2], "bonds_at_the_saddle": "C–H 1.46 Å", "log10_prefactor": 14.3}, {"step": "CCHCHC* → CHCHC* + C*", "times": "2", "rev-vdW-DF2": [0.53, 1.65, -3.9, -0.9, 1.2], "r²SCAN+rVV10": [0.42, 1.69, -4.3, -1.3, 0.9], "optB88-vdW": [0.54, 1.65, -4.0, -0.9, 1.2], "RPBE": [0.57, 1.69, -4.3, -1.2, 0.9], "bonds_at_the_saddle": "C–C 2.13 Å", "log10_prefactor": 13.6}, {"step": "CHCHC* → CHC* + CH*", "times": "2", "rev-vdW-DF2": [0.0, 1.27, 0.6, 2.9, 4.5], "r²SCAN+rVV10": [-0.08, 1.32, 0.2, 2.5, 4.1], "optB88-vdW": [0.05, 1.3, 0.4, 2.7, 4.3], "RPBE": [0.01, 1.29, 0.5, 2.8, 4.4], "bonds_at_the_saddle": "C–C 2.00 Å", "log10_prefactor": 14.1}, {"step": "NH3(g) → NH3*", "times": "12", "rev-vdW-DF2": [-1.3, 0.0, 5.3, 5.2, 5.2], "r²SCAN+rVV10": [-1.48, 0.0, 5.3, 5.2, 5.2], "optB88-vdW": [-1.28, 0.0, 5.3, 5.2, 5.2], "RPBE": [-0.74, 0.0, 5.3, 5.2, 5.2]}, {"step": "CHC* → CH* + C*", "times": "2", "rev-vdW-DF2": [-0.72, 0.72, 5.1, 6.4, 7.3], "r²SCAN+rVV10": [-0.79, 0.73, 5.1, 6.4, 7.3], "optB88-vdW": [-0.68, 0.74, 5.0, 6.3, 7.2], "RPBE": [-0.65, 0.76, 4.8, 6.1, 7.1], "bonds_at_the_saddle": "C–C 2.29 Å", "log10_prefactor": 12.8}, {"step": "NH3* → NH2* + H*", "times": "12", "rev-vdW-DF2": [0.3, 1.32, 0.7, 2.7, 4.2], "r²SCAN+rVV10": [0.25, 1.41, -0.3, 2.0, 3.6], "optB88-vdW": [0.33, 1.33, 0.5, 2.6, 4.1], "RPBE": [0.44, 1.38, 0.0, 2.2, 3.8], "bonds_at_the_saddle": "N–H 1.66 Å", "log10_prefactor": 14.3}, {"step": "NH2* → NH* + H*", "times": "12", "rev-vdW-DF2": [-0.21, 1.04, 3.8, 5.5, 6.6], "r²SCAN+rVV10": [-0.25, 1.05, 3.7, 5.4, 6.6], "optB88-vdW": [-0.19, 1.1, 3.2, 5.0, 6.2], "RPBE": [-0.15, 1.13, 2.9, 4.7, 6.0], "bonds_at_the_saddle": "N–H 1.36 Å", "log10_prefactor": 14.6}, {"step": "CH* → C* + H*", "times": "4", "rev-vdW-DF2": [0.47, 1.1, 2.6, 4.5, 5.8], "r²SCAN+rVV10": [0.37, 1.05, 3.2, 4.9, 6.2], "optB88-vdW": [0.5, 1.17, 1.9, 3.9, 5.3], "RPBE": [0.54, 1.17, 1.9, 3.9, 5.3], "bonds_at_the_saddle": "C–H 1.53 Å", "log10_prefactor": 14.2}, {"step": "NH* → H* + N*", "times": "12", "rev-vdW-DF2": [0.21, 1.19, 2.1, 4.1, 5.5], "r²SCAN+rVV10": [0.14, 1.21, 2.0, 4.0, 5.4], "optB88-vdW": [0.23, 1.24, 1.6, 3.7, 5.1], "RPBE": [0.23, 1.2, 2.1, 4.1, 5.5], "bonds_at_the_saddle": "N–H 1.41 Å", "log10_prefactor": 14.6}, {"step": "C* + N* → CN*", "times": "12", "rev-vdW-DF2": [0.52, 2.03, -7.8, -4.0, -1.4], "r²SCAN+rVV10": [0.6, 2.18, -9.3, -5.3, -2.5], "optB88-vdW": [0.37, 2.03, -7.7, -4.0, -1.4], "RPBE": [0.28, 1.96, -7.0, -3.4, -0.8], "bonds_at_the_saddle": "C–N 1.79 Å", "log10_prefactor": 13.8}, {"step": "CN* + H* → HCN*", "times": "12", "rev-vdW-DF2": [-0.1, 0.95, 2.7, 4.4, 5.6], "r²SCAN+rVV10": [0.01, 1.07, 1.4, 3.3, 4.7], "optB88-vdW": [-0.05, 1.04, 1.8, 3.6, 4.9], "RPBE": [-0.02, 1.02, 2.0, 3.8, 5.1], "bonds_at_the_saddle": "C–H 1.32 Å", "log10_prefactor": 12.8}, {"step": "HCN* → HCN(g)", "times": "12", "rev-vdW-DF2": [1.42, 1.42, 2.4, 5.0, 6.7], "r²SCAN+rVV10": [1.67, 1.67, -0.2, 2.8, 4.9], "optB88-vdW": [1.27, 1.27, 3.9, 6.2, 7.8], "RPBE": [0.67, 0.67, 10.3, 11.5, 12.3], "log10_prefactor": 17.4}, {"step": "2 H* → H2*", "times": "15", "values": "as above"}, {"step": "H2* → H2(g)", "times": "15", "values": "as above"}]}]}, "competing_reactions": {"fastest_steps_of_each_reactant_and_ligand": {"Ir(MeCp)(chd)*": [{"step": "Ir(MeCp)(chd)* → Ir(chd)* + (MeCp)*", "values": "as above"}, {"step": "Ir(MeCp)(chd)* → Ir(cyclo[CH2CHCHCHCHCH])(MeCp)* + H*", "rev-vdW-DF2": [-2.83, 0.49, 8.9, 9.8, 10.4], "r²SCAN+rVV10": [-3.16, 0.63, 7.4, 8.5, 9.3], "optB88-vdW": [-2.6, 0.49, 9.0, 9.8, 10.4], "RPBE": [-1.2, 0.03, 13.0, 13.1, 13.1], "bonds_at_the_saddle": "C–H 1.60 Å", "log10_prefactor": 14.1}, {"step": "Ir(MeCp)(chd)* → Ir(cyclo[C(CH2)CHCHCHCH])(chd)* + H*", "rev-vdW-DF2": [-2.82, 0.6, 7.7, 8.8, 9.5], "r²SCAN+rVV10": [-3.1, 0.62, 7.5, 8.6, 9.3], "optB88-vdW": [-2.63, 0.71, 6.6, 7.8, 8.7], "RPBE": [-1.71, 0.58, 8.0, 9.0, 9.7], "bonds_at_the_saddle": "C–H 1.44 Å", "log10_prefactor": 14.1}, {"step": "Ir(MeCp)(chd)* → Ir(MeCp)(chd)(g)", "rev-vdW-DF2": [1.18, 1.18, 5.9, 8.1, 9.6], "r²SCAN+rVV10": [1.57, 1.57, 1.8, 4.6, 6.6], "optB88-vdW": [1.26, 1.26, 5.0, 7.3, 8.9], "RPBE": [-0.53, 0.0, 13.0, 13.1, 13.1], "log10_prefactor": 18.5}], "NH3*": [{"step": "NH3* → NH3(g)", "rev-vdW-DF2": [1.3, 1.3, 2.8, 4.9, 6.5], "r²SCAN+rVV10": [1.48, 1.48, 0.9, 3.4, 5.2], "optB88-vdW": [1.28, 1.28, 3.1, 5.2, 6.7], "RPBE": [0.74, 0.74, 8.8, 9.9, 10.7], "log10_prefactor": 16.4}, {"step": "NH3* + NH* → 2 NH2*", "rev-vdW-DF2": [0.52, 1.02, 2.5, 4.2, 5.4], "r²SCAN+rVV10": [0.5, 1.08, 2.0, 3.7, 5.0], "optB88-vdW": [0.53, 1.02, 2.5, 4.2, 5.4], "RPBE": [0.59, 1.04, 2.4, 4.1, 5.3], "bonds_at_the_saddle": "N–H 1.23 Å, H–N 1.35 Å", "log10_prefactor": 13.2}, {"step": "NH3* + N* → NH2* + NH*", "rev-vdW-DF2": [0.1, 1.17, 1.1, 3.0, 4.4], "r²SCAN+rVV10": [0.11, 1.29, -0.1, 2.0, 3.5], "optB88-vdW": [0.1, 1.14, 1.4, 3.2, 4.6], "RPBE": [0.21, 1.19, 0.9, 2.8, 4.2], "bonds_at_the_saddle": "N–H 1.16 Å, N–H 1.60 Å", "log10_prefactor": 13.3}, {"step": "NH3* → NH2* + H*", "values": "as above"}], "(MeCp)*": [{"step": "(MeCp)* → cyclo[C(CH2)CHCHCHCH]* + H*", "values": "as above"}], "chd*": [{"step": "chd* → cyclo[CH2CHCHCHCHCH]* + H*", "rev-vdW-DF2": [-0.48, 0.44, 9.2, 9.8, 10.3], "r²SCAN+rVV10": [-0.6, 0.4, 9.6, 10.2, 10.6], "optB88-vdW": [-0.42, 0.53, 8.2, 9.0, 9.6], "RPBE": [-0.35, 0.56, 7.9, 8.8, 9.4], "bonds_at_the_saddle": "C–H 1.48 Å", "log10_prefactor": 13.7}, {"step": "chd* → chd(g)", "rev-vdW-DF2": [2.53, 2.53, -7.9, -3.2, 0.0], "r²SCAN+rVV10": [2.96, 2.96, -12.5, -7.0, -3.3], "optB88-vdW": [2.38, 2.38, -6.3, -1.9, 1.1], "RPBE": [0.81, 0.81, 10.5, 11.9, 12.9], "log10_prefactor": 19.0}]}, "the_precursor_alone": {"about": "One dose and purge of the precursor on the clean face at 400 °C, in rev-vdW-DF2's simulation.", "gases_given_off_less_taken_up_per_nm2": {"H2(g)": 6.2, "Ir(MeCp)(chd)(g)": -1.7, "C6H6(g)": 0.55}, "left_on_each_nm2": {"CCHCHCHC*": 2.6, "CCHCHC*": 0.82, "C*": 0.56}, "one_of_its_routes": "Ir(MeCp)(chd)(g) → Ir(s) + C6H6(g) + CCHCHCHC* + 3 H2(g) + C*", "steps": [{"step": "Ir(MeCp)(chd)(g) → Ir(MeCp)(chd)*", "values": "as above"}, {"step": "Ir(MeCp)(chd)* → Ir(chd)* + (MeCp)*", "values": "as above"}, {"step": "Ir(chd)* → Ir(cyclo[CH2CHCHCHCHCH])* + H*", "values": "as above"}, {"step": "Ir(cyclo[CH2CHCHCHCHCH])* → Ir* + cyclo[CH2CHCHCHCHCH]*", "values": "as above"}, {"step": "cyclo[CH2CHCHCHCHCH]* → C6H6* + H*", "values": "as above"}, {"step": "(MeCp)* → cyclo[C(CH2)CHCHCHCH]* + H*", "values": "as above"}, {"step": "cyclo[C(CH2)CHCHCHCH]* → cyclo[C(CH)CHCHCHCH]* + H*", "values": "as above"}, {"step": "C6H6* → C6H6(g)", "rev-vdW-DF2": [2.29, 2.29, -6.0, -1.8, 1.1], "r²SCAN+rVV10": [2.73, 2.73, -10.8, -5.8, -2.3], "optB88-vdW": [2.04, 2.04, -3.4, 0.3, 2.9], "RPBE": [0.5, 0.5, 13.0, 13.1, 13.1], "log10_prefactor": 18.3}, {"step": "cyclo[C(CH)CHCHCHCH]* → cyclo[C(C)CHCHCHCH]* + H*", "values": "as above"}, {"step": "cyclo[C(C)CHCHCHCH]* → cyclo[C(C)CCHCHCH]* + H*", "values": "as above"}, {"step": "cyclo[C(C)CCHCHCH]* → CCHCHCHCC*", "values": "as above"}, {"step": "CCHCHCHCC* → CCHCHCHC* + C*", "values": "as above"}, {"step": "2 H* → H2*", "times": "3", "values": "as above"}, {"step": "H2* → H2(g)", "times": "3", "values": "as above"}, {"step": "Ir* → Ir(s)", "values": "as above"}]}, "by_thermodynamics": {"about": "Each reactant's most favourable overall reaction by itself or with the film, whatever its rate, among the calculated solids and this network's gases, by rev-vdW-DF2's free energy at 300 °C.", "Ir(MeCp)(chd)": {"reaction": "Ir(MeCp)(chd)(g) → Ir(s) + 33/4 C(s) + 15/4 CH4(g)", "electronic energy, and free energy at 200, 300 and 400 °C with each gas at 1 bar, in eV": {"rev-vdW-DF2": [-5.45, -7.22, -7.55, -7.87], "r²SCAN+rVV10": [-5.63, -7.41, -7.73, -8.05], "optB88-vdW": [-5.64, -7.41, -7.74, -8.06], "RPBE": [-4.45, -6.23, -6.56, -6.87]}, "agreement": "The functionals agree on the sign at 300 °C, where they differ by up to 1.18 eV, or 16% of its mean size."}, "NH3": {"reaction": "NH3(g) → 3/2 H2(g) + 1/2 N2(g)", "electronic energy, and free energy at 200, 300 and 400 °C with each gas at 1 bar, in eV": {"rev-vdW-DF2": [0.84, -0.01, -0.12, -0.24], "r²SCAN+rVV10": [0.99, 0.14, 0.03, -0.09], "optB88-vdW": [0.77, -0.08, -0.19, -0.31], "RPBE": [0.8, -0.05, -0.16, -0.28]}, "agreement": "The functionals disagree on the sign at 300 °C, where they differ by up to 0.22 eV, or 176% of its mean size."}}, "decomposition_in_the_gas": {"method": "Single points in Gaussian bases in our DFT code, on PBE0-D3(BJ) structures, for the single steps that a search with the learned potential OrbMol-v2 found likeliest. Saddles have transition-state theory's rates, and bonds that break without one a ceiling, from rejoining at every collision. The rates are for 10 Pa of the vapour in 100 Pa of N2, and are forward ones alone, so less is lost where the products rejoin. Surfaces, chains and routes of several steps aren't counted, and can be far faster. Against 5 measured rates of silanes' and aluminium alkyls' eliminations at high pressure, the rates were off by a mean factor of 18.1 in ωB97M-V, 19.8 in PBE0-D3(BJ) and 86.0 in r²SCAN-D4. As free-energy barriers, in ωB97M-V, 8 differences between them of over 0.2 eV (0.68 on average) were 29% off, and 100% had the right sign. So ωB97M-V missed our pass mark (tenfold, with differences under 50% off and 85% right in sign). No transition metal's rate was checked, nor the slowing at low pressure. These rates aren't in the simulation.", "Ir(MeCp)(chd)": {"fastest_at_400_°C": "Ir(MeCp)(chd) → IrH(chd) + cyclo[C(CH2)CHCHCHCH]", "doubts": ["A cyclic diene can pass its hydrogens to the metal and on to another ligand, or lose them as H2, in several steps, which the total lacks."], "log10 of a ceiling on the calculated channels' forward rate per second at 200, 300 and 400 °C": {"ωB97M-V": [-22.2, -14.9, -9.7], "PBE0-D3(BJ)": [-22.1, -14.8, -9.7], "r²SCAN-D4": [-19.7, -12.8, -7.9], "ωB97M(2)": [-24.3, -16.7, -11.3], "CCSD(T)": [-21.0, -13.8, -8.8]}}, "NH3": {"fastest_at_400_°C": "NH3 → NH2 + H", "log10 of a ceiling on the calculated channels' forward rate per second at 200, 300 and 400 °C": {"ωB97M-V": [-38.2, -29.6, -23.6], "PBE0-D3(BJ)": [-36.8, -28.6, -22.7], "r²SCAN-D4": [-36.3, -28.1, -22.3], "ωB97M(2)": [-38.4, -29.8, -23.8], "CCSD(T)": [-37.9, -29.4, -23.5]}}}}, "simulated_growth": {"about": "Simulated every 25 °C. Growth is the metal's atoms a nm² in the last cycle, and counts from 0.15. It's unlimited, as in chemical vapour deposition, if it's over 30 or if a dose of the precursor by itself still deposits over a quarter as much after 200 to 1,900 s of it, on the shared steps, which lack any traps or routes that this cycle's add. That deposit may then still be changing, by tenfold or more. What one reactant deposits otherwise is named at about that share, and etching is a net loss of the metal. Such rates assume an endless supply of gas. Self-limited growth needn't be saturated, since the cycle may clear the residues that stop a reactant by itself. A window is where growth is self-limited, the metal's share of the deposit is within 9 at.% of the film's, the precursor doesn't go on depositing with its residues, and no foreign solid is named. One is named only if it's favoured at the end of every dose (in unlimited growth, of the precursor's), among the elements and the incomplete set of compounds, nearly all binary, that were calculated. The face also has to hold over one atom a nm² of each of its foreign elements, even if only in whole ligands, so a solid may be favoured within a window too. Of several, the one that gains most for each of its atoms is named, though another may be more stable. Wherever growth passed those tests as self-limited, up to five cycles were also run with the precursor's dose 100 times as long, and likewise with that of any co-reactant with Al or Zn. The precursor's part of a deposit is its metal, and that co-reactant's is all the rest. Unless that part was then under 4.5 atoms a nm², or under 7.5 times the usual growth, whole runs followed with the dose 10 and 100 times as long, and one that swings gives its mean. A rise from one length to the next is steep if each usual dose's length adds over 0.15 atoms a nm², and over a quarter of the usual growth. Growth doesn't count as self-limited where that part passes 45 atoms a nm² (80 for the precursor on a metal, with a co-reactant of Si or B, or with one of Al or Zn where the precursor alone deposits under 0.15) with or after a steep rise, even if it then levels off. Where the hundredfold dose gave under 45, but over 13.5 and over 22.5 times the usual growth, a dose 1,000 times as long was run too, which counts only if its own rise is steep. All those runs start from the clean face, which a longer dose can poison sooner, so a rise can be missed. The amounts are given up to 400 °C, and not for the further runs. All four functionals put every checked deposition from a halide, a carbonyl or RuO4 too far uphill, by about half of its enthalpy's mean size, so a lack of growth, or etching, may be false even where they agree.", "doubt": "The precursor's carbon has no sink in the model's main runs, so any that stays shuts the face, and limits the growth by assumption. A lack of deposition by the precursor alone, or a window's upper end, is therefore no sign that it's stable. In the other limit, if its carbon can also become graphite with no barrier, which may be too easy, the precursor alone first goes on depositing at 425 °C in rev-vdW-DF2. Only bare C atoms and chains become graphite, so any other fragments can jam the face, and delay that by over 100 K. Whether rev-vdW-DF2 has a window rests on which adsorbates are assumed to crowd each other.", "rev-vdW-DF2": {"outcomes": {"50 to 300 °C": "no growth of Ir, with solid C favoured", "325 to 375 °C": "self-limited growth, with solid C favoured", "400 to 650 °C": "self-limited growth"}, "°C": [100, 150, 200, 250, 300, 350, 400], "Ir in a cycle": [0, 0, 0, 0, 0.032, 0.66, 1.8], "Ir from the precursor alone, with no sink for its carbon": [0, 0, 0, 0, 0, 0, 0], "Ir from the precursor alone, if its residues can form solids, and its carbon graphite, with no barrier": [0, 0, 0, 0, 0, 0, 0], "C left in broken ligands by its first dose": [15, 14, 15, 15, 17, 18, 17], "at_300_°C_where_the_cycles_give_no_growth": {"left_on_each_nm2": {"N*": 5.7, "CCHCHCHC*": 3.4, "CCHCHC*": 0.49}, "most_limiting_step": "None was confirmed. Making C* + N* → CN* ten times faster both ways raises the growth a few cycles later from 0.032 to 0.057, the most of 35 tried that pile up no residue, but that gain fades. Over the last 20 of 200 more cycles the mean growth is 0.044 with that haste, and 0.032 without. No other step was followed so long."}}, "r²SCAN+rVV10": {"outcomes": {"50 to 325 °C": "no growth of Ir, with solid C favoured", "350 to 375 °C": "self-limited growth, with solid C favoured", "400 to 650 °C": "self-limited growth"}, "°C": [100, 150, 200, 250, 300, 350, 400], "Ir in a cycle": [0, 0, 0, 0, 0, 0.3, 1.8], "Ir from the precursor alone, with no sink for its carbon": [0, 0, 0, 0, 0, 0, 0], "Ir from the precursor alone, if its residues can form solids, and its carbon graphite, with no barrier": [0, 0, 0, 0, 0, 0, 0], "C left in broken ligands by its first dose": [15, 16, 16, 16, 18, 19, 19], "at_325_°C_where_the_cycles_give_no_growth": {"left_on_each_nm2": {"N*": 6.2, "CCHCHCHC*": 3.1, "CCHCHC*": 0.88}, "most_limiting_step": "Ir(MeCp)(chd)* → Ir(cyclo[C(CH2)CHCHCHCH])(chd)* + H*, in the dose and purge of Ir(MeCp)(chd). Its barrier on the bare face is 0.62 eV. Made ten times faster both ways, it raises the growth a few cycles later from 7.3e-05 to 0.00036, the most of 38 tried that pile up no residue. Over the last 20 of 200 more cycles the mean growth is 0.00032 with that haste, and 6.3e-05 without."}}, "optB88-vdW": {"outcomes": {"50 to 325 °C": "no growth of Ir, with solid C favoured", "350 to 375 °C": "self-limited growth, with solid C favoured", "400 to 650 °C": "self-limited growth"}, "°C": [100, 150, 200, 250, 300, 350, 400], "Ir in a cycle": [0, 0, 0, 0, 0, 0.53, 2.3], "Ir from the precursor alone, with no sink for its carbon": [0.018, 0, 0, 0, 0, 0, 0], "Ir from the precursor alone, if its residues can form solids, and its carbon graphite, with no barrier": [0.025, 0, 0, 0, 0, 0, 1.5], "C left in broken ligands by its first dose": [13, 16, 16, 17, 18, 19, 18], "at_325_°C_where_the_cycles_give_no_growth": {"left_on_each_nm2": {"N*": 5.0, "CCHCHCHC*": 2.8, "CCHCHC*": 0.85, "CN*": 0.22}}}, "RPBE": {"outcomes": {"50 to 650 °C": "no growth of Ir"}, "°C": [100, 150, 200, 250, 300, 350, 400], "Ir in a cycle": [0, 0, 0, 0, 0, 0, 0], "Ir from the precursor alone, with no sink for its carbon": [0, 0, 0, 0, 0, 0, 0], "Ir from the precursor alone, if its residues can form solids, and its carbon graphite, with no barrier": [0, 0, 0, 0, 0, 0, 0], "C left in broken ligands by its first dose": [0, 0, 0, 0, 0, 0, 0], "at_400_°C_where_the_cycles_give_no_growth": {"left_on_each_nm2": {"N*": 3.9}, "most_limiting_step": "Ir(MeCp)(chd)(g) → Ir(MeCp)(chd)*, in the dose and purge of Ir(MeCp)(chd). Its barrier on the bare face is 0.53 eV. Made ten times faster both ways, it raises the growth a few cycles later from 3e-05 to 5.4e-05, the most of 32 tried that pile up no residue. Over the last 20 of 200 more cycles the mean growth is 5.4e-05 with that haste, and 3e-05 without."}}, "rev-vdW-DF2, if every adsorbate crowds every other": {"50 to 425 °C": "no growth of Ir, with solid C favoured", "450 to 475 °C": "self-limited growth, with solid C favoured", "500 to 650 °C": "self-limited growth"}}, "one_simulated_cycle": {"about": "Cycle 3 of rev-vdW-DF2's simulation at 400 °C, on each nm². Only the largest amounts are given.", "doses": [{"dose": "Ir(MeCp)(chd)", "gases_given_off_less_taken_up": {"H2(g)": 6.4, "Ir(MeCp)(chd)(g)": -1.8, "HCN(g)": 1.3, "C6H6(g)": 0.62}, "left_after_its_purge": {"N*": 3.0, "CCHCHCHC*": 2.6, "CCHCHC*": 0.84, "C*": 0.54}}, {"dose": "NH3", "gases_given_off_less_taken_up": {"H2(g)": 47, "NH3(g)": -34, "HCN(g)": 17, "N2(g)": 7.9}, "left_after_its_purge": {"N*": 4.4}}]}, "simulated_window_up_to_400_°C": {"rev-vdW-DF2": "400 °C", "r²SCAN+rVV10": "400 °C", "optB88-vdW": "400 °C", "RPBE": "none", "agreement": "The functionals disagree on whether there is one.", "rev-vdW-DF2, if every adsorbate crowds every other": "none", "what the precursor's own deposition leaves of each window if its carbon can also become graphite with no barrier": {"rev-vdW-DF2": "400 °C", "r²SCAN+rVV10": "400 °C", "optB88-vdW": "none"}, "caveat": "Within rev-vdW-DF2's window, a long dose of the precursor by itself favours solid C. It might go on decomposing on that solid, which the model can't show, so a real window may end far lower.", "solids_within_a_cycle": "At 400 °C rev-vdW-DF2 favours solid C after Ir(MeCp)(chd), by 0.67 eV an atom. The model keeps such atoms on top, for another dose to remove, so a real film may be less pure, or that solid.", "self-limited growth, without the window's other conditions": {"rev-vdW-DF2": "325 to 400 °C", "r²SCAN+rVV10": "350 to 400 °C", "optB88-vdW": "350 to 400 °C", "RPBE": "none"}}}